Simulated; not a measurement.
{"formula": "NiFeTe3", "space_group": "P-6c2", "property": "band gap", "method": {"name": "HSE06, without phonons or spin–orbit coupling", "program": "dft", "known_error": "In our tests HSE06 left no gap in two magnets that are measured to have one of about 1 eV or more."}, "notes": ["The calculation keeps the crystal's symmetry, so it could miss a gap that needs orbitals or charges to order, or atoms to pair.", "The remaining notes are on the crystal's structure and ground state.", "r²SCAN can give a metal moments that are too large, or that the real one lacks, and can choose the wrong order."], "caution": "The crystal's structure or ground state is in some doubt; see the notes after the results.", "values": {"band_gap_eV": 0.0}, "structure": {"cell": {"a": 6.892, "c": 5.379}, "sites": [["Ni", "2a", 0, 0, 0], ["Fe", "2c", "1/3", "2/3", 0], ["Te", "6k", 0.3351, 0.0117, 0.25]], "relaxed_in": "r²SCAN", "starting_structure": "a calculated one from the Alexandria database"}, "ground_state": {"method": "r²SCAN", "program": "dft", "energy_above_hull_meV_per_atom": 114, "band_gap_eV": 0.0, "band_gap_with_spin_orbit_eV": 0.0, "magnetic_order": "antiferromagnetic"}, "notes_on_the_results": {"notes": ["The remaining notes are on the crystal's structure and ground state.", "In its magnetic order, a distortion strains the crystal by up to 0.4% and shifts atoms by up to 0.02 Å, which is averaged out in the structure that is given."]}, "run_times": {"this_property": ["HSE06 single point with band energies, 2 runs (20 atoms, 40 k-points, bands at 12 k-points, spin-polarised): 5.3 to 5.5 min each on 32 vCPUs (AMD EPYC).", "PBEsol+U single point, 4 runs (20 atoms, 8 k-points, spin-polarised): 15 to 24 s each on 4 vCPUs (AMD EPYC), summing to 81 s.", "PBEsol+U search for the lowest filling of the orbitals (20 atoms, 8 k-points, spin-polarised, light settings): 8.7 min on 4 vCPUs (AMD EPYC).", "Together these used 6.4 vCPU-hours."]}}